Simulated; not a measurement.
{"formula": "MgZnSe2", "space_group": "R3m", "property": "lattice thermal conductivity", "of": {"temperature_K": 600}, "method": {"name": "the phonons' Boltzmann equation with three-phonon, four-phonon and isotope scattering, and wave-like tunnelling between branches, on forces from r²SCAN+rVV10", "program": "The DFT code, phono3py 4.13 and FourPhonon 1.3, with our own scripts for the force constants", "known_error": "In our tests near 300 K, some in PBEsol, crystals that were too anharmonic for this method or had imaginary modes came out at 0.3 to 4 times the measured value."}, "notes": ["Mg and Zn are ordered here on sites with like surroundings, over which a real sample may mix them at random. The conductivity is the ordered model's. Scattering by disorder is left out, so the disordered alloy's may be several times lower, above all where it mixes unlike masses.", "An element's sites are numbered in the order in which the structure lists them.", "Wavevectors q are in the reciprocal axes of the conventional cell.", "The remaining notes are on the crystal's structure and ground state.", "The gap in r²SCAN+rVV10 is typically 20 to 30% too narrow, by our tests."], "caution": "Some of these results are doubtful; see the notes after them.", "structure": {"cell": {"a": 4.084, "c": 20.106}, "sites": [["Mg", "3a", 0, 0, 0], ["Zn", "3a", 0, 0, 0.5001], ["Se", "3a", 0, 0, 0.1279], ["Se", "3a", 0, 0, 0.6216]], "relaxed_in": "r²SCAN+rVV10", "starting_structure": "a calculated one from the Alexandria database"}, "values": {"conductivity_W_per_m_K": null}, "ground_state": {"method": "r²SCAN+rVV10", "program": "dft", "energy_above_hull_meV_per_atom": 32, "magnetic_order": "none"}, "notes_on_the_results": {"notes": ["The conductivity isn't settled, since in displacements as large as thermal motion's at 600 K the cubic forces are 30.3% of the harmonic ones, and we trust force constants of the lattice at rest only up to 30%. Its phonons' widths are on average 2.3% of their frequencies. The fitted force constants give no imaginary phonon.", "The solution itself came to 5.92 W/(m K), as a mean over directions. That and the figures below may be far off, and count as no values. In our tests, crystals that were too anharmonic mostly came out at 0.4 to 0.9 times their measured conductivities, but CuI at 4 times. The force constants were fitted to the forces in 150 randomly displaced supercells, with Born charges found by perturbation theory with r²SCAN.", "By direction, the solution came to 6.22 W/(m K) in the plane of a and b, and 5.32 along c.", "The heat capacity is 1.68 MJ/(m³ K). In displacements as large as classical thermal motion's, the cubic forces are 30% of the harmonic ones. The strongest bonds set that figure, which says little of a loosely held atom. Over all the modes, most of which carry little heat, the phonons' widths are on average 2.3% of their frequencies, and would be 0.9% without four-phonon scattering. Four-phonon collisions make 28% of the scattering of those that carry the heat.", "Half of the heat is carried by phonons below 50 cm⁻¹, and nine tenths below 97, in a spectrum that reaches 339 and whose widest gap runs from 234 to 289. Half is carried by free paths of over 31 nm, in modes that hold 2.6% of the heat capacity. Half is carried by phonons that are faster than 2.2 km/s, and half by those that live longer than 15 ps. These medians follow whichever modes still carry the heat, so more scattering can raise them.", "By frequency, in steps of 20 cm⁻¹ from zero, the shares of the heat are 10, 27, 26, 18, 10, 3 and 2%, with 4% above 140. By branch, counted from the lowest at each wavevector, the first 6 carry 27, 29, 19, 11, 11 and 2%, and the other 6 together 1%.", "These are the 8 modes with the largest shares of the heat on this mesh of 3,249 wavevectors, each with its number of equivalent wavevectors, its frequency, speed and lifetime, and their joint share: branch 2 at q = (1/19, 0, 0), ×6, 12 cm⁻¹, 2.4 km/s, 200 ps, 2.7%; branch 3 at q = (1/19, 0, 0), ×6, 24 cm⁻¹, 4.8 km/s, 44 ps, 2.3%; branch 1 at q = (1/19, 0, 0), ×6, 10 cm⁻¹, 2.4 km/s, 160 ps, 2.1%; branch 3 at q = (0, 0, 1/3), ×2, 28 cm⁻¹, 4.9 km/s, 84 ps, 2.0%; branch 3 at q = (1/19, 0, 1/3), ×6, 32 cm⁻¹, 4.2 km/s, 47 ps, 1.9%; branch 3 at q = (0, 1/19, 1/3), ×6, 34 cm⁻¹, 4.4 km/s, 41 ps, 1.7%; branch 3 at q = (1/19, 1/19, 1/3), ×12, 45 cm⁻¹, 4.1 km/s, 26 ps, 1.6%; branch 2 at q = (1/19, 0, 1/3), ×6, 18 cm⁻¹, 2.5 km/s, 100 ps, 1.4%. The modes nearest Γ also stand for the longer waves that the mesh misses, so their shares, and those of the lowest frequencies, depend on the mesh. The four-phonon rates are sampled at random, so the lifetime and share of a mode that is scattered mostly that way can be far off.", "It would be 48% higher without four-phonon scattering, 2% higher with one isotope of each element, and 2% lower by relaxation times, which treat every collision as resisting the flow. Tunnelling between modes gives 2% of it, or 0.11 W/(m K), which is left out of the shares of the heat above. Our own correction for the longest sound waves, which phono3py's mesh samples poorly, gives 8% of the conductivity. In grains of 100 nm, whose walls scatter every phonon, it is 4.01 W/(m K), or 68% as much. Of the heat in those grains, tunnelling aside, half is carried below 60 cm⁻¹ and nine tenths below 109, and the lowest three branches carry 67%. With the bulk crystal's tunnelling, the conductivity within such a grain is 4.36 W/(m K) along a, 4.36 along b and 3.32 along c.", "By the fitted force constants, the lowest optical mode at Γ is 54 cm⁻¹, moving the atoms mostly perpendicular to c, with 64% of its kinetic energy on Se (44% on Se2 and 20% on Se1), 22% on Zn and 14% on Mg; and the lowest mode of the waves that double the cell, at q = (0, 0, 3/2), is 36 cm⁻¹, moving the atoms mostly perpendicular to c, with 55% of its kinetic energy on Se (42% on Se1 and 13% on Se2) and 41% on Zn. Under 40 cm⁻¹ the fit can be off by tens of cm⁻¹, and can hide a weak instability.", "A separate calculation of its harmonic spectrum, by frozen waves, found no imaginary mode at its own wavevectors.", "The remaining notes are on the crystal's structure and ground state.", "Another structure of this formula, one from Alexandria in space group Pna2_1, lies 8 meV per atom below the crystal."]}, "run_times": {"this_property": ["Drawing of randomly displaced supercells: 1 s on 4 vCPUs (AMD EPYC).", "r²SCAN+rVV10 single point, 62 runs: from 6 s (32 atoms, 2×2×2 k-mesh) to 27 s (28 atoms, 18 k-points) on 16 vCPUs, summing to 13 min.", "r²SCAN+rVV10 single point, 92 runs: from 10 s (16 atoms, 2×2×2 k-mesh) to 25 s (20 atoms, 18 k-points) on 4 vCPUs (AMD EPYC), summing to 28 min.", "r²SCAN DFPT permittivity and Born charges with their ground state (4 atoms, 196 k-points, further k-points of its own for the field's response): 39 s on 4 vCPUs (AMD EPYC).", "phono3py and FourPhonon, phonon Boltzmann transport with three-phonon scattering and randomly sampled four-phonon processes, after a fit of force constants to given forces (4 atoms, 3,249 three-phonon q-points): 2.0 min on 16 vCPUs (Intel Xeon).", "Together these used 5.9 vCPU-hours."]}}